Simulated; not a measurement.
{"material": "amorphous Ti₅₉La₄₁ oxide", "family": "optical oxide films and glasses", "design": {"base": "Ti", "second": "La", "second_percent": 41, "third": null, "third_percent": 0, "fourth": null, "fourth_percent": 0}, "nominal_atomic_percent": {"La": 14.67, "O": 64.22, "Ti": 21.11}, "method": "One cell of this glass, which learned potentials quenched from the melt and DFT then relaxed. One cell's values scatter about the glass's. Springs kept the hot anions from pairing. So fast a quench leaves more disorder than a real glass has, and the composition may really crystallise or unmix. VASP then calculated the cells in r²SCAN+rVV10 at one k-point, without spin. A learned potential proposes how the ions follow a strain or a field, and directions in which it slides are pinned. That can leave one cell's modulus a fifth too high. The moduli are Voigt's averages, an upper bound. Neighbours are counted within 1.32 times the cation's usual distance to its three nearest anions, and their means are over the cations. The mean bond length averages each kind of bond's median. The formation energy is from the elements' crystals and molecules, with no correction. The electrons' responses are plain r²SCAN's. The spectrum is of independent electrons on a finer mesh, with the empty bands raised by HSE06's shift. Tauc's line is fitted where α is 30,000 to 200,000 per cm, and no gap is given where it ends well below the cells' lowest transitions. The index is at 633 nm, from ε∞ in a finite field, with that spectrum's dispersion.", "check_against_measurements": {"summary": "Against measurements on dense films and bulk glasses of oxides and oxynitrides, this method's mean error, and its root-mean-square error in a change, were: density 1% low and 5% (45 cases); Young's modulus 18% low and 21% (29 cases); index 1% high and 3% (34 cases); dielectric constant κ 3% low and 37% (76 cases); Tauc gap 13% low and 23% (31 cases, and 1 with no value). Over amorphous materials of all sorts, they were 1% high and 2% for 50 bond lengths, and 1% high and 13% for 53 coordination numbers. No formation energy or thermal conductivity was compared.", "properties": {"density": {"bar": "met", "least_change_taken_as_resolved": "12%"}, "Young's modulus": {"bar": "missed, with an error in a change of 21% (23% among films), against a bar of 11% and 64% for predicting no change", "least_change_taken_as_resolved": "26%"}, "refractive index": {"bar": "missed, with an error in a change of 4.1% among films, against a bar of 3.5% and 19% for predicting no change", "least_change_taken_as_resolved": "7%"}, "dielectric constant κ": {"bar": "missed, with an error in a change of 37% (45% among films), against a bar of 15% and 90% for predicting no change", "least_change_taken_as_resolved": "57%"}, "Tauc gap": {"bar": "missed, with an error in a change of 23%, against a bar of 9% and 39% for predicting no change", "least_change_taken_as_resolved": "26%"}, "mean bond length": {"bar": "missed, with an error in a change of 2.7% among films, against a bar of 2% and 22% for predicting no change", "least_change_taken_as_resolved": "4%"}, "mean coordination number": {"bar": "missed, with an error in a change of 13% (15% among films), against a bar of 10% and 69% for predicting no change", "least_change_taken_as_resolved": "17%"}}}, "known_limit": "In the comparison with measurements, five of nine films with much La or Zr had a calculated κ of 1.6 to 1.8 times the measured one, though two of LaLuO₃ had a third too little. So a rise in κ that comes from adding either may not be real.", "atoms_in_the_cell": {"La": 14, "O": 63, "Ti": 21}, "density_g_per_cm3": 5.019, "youngs_modulus_gpa": 105.866, "mean_coordination": 6.371, "mean_bond_length_angstrom": 2.225, "formation_energy_ev_per_atom": -3.561, "static_dielectric_constant": 24.867, "refractive_index": 2.192, "tauc_gap_ev": 4.425, "bulk_modulus_gpa": 100.863, "shear_modulus_gpa": 39.947, "electronic_dielectric_constant": 4.595, "hse06_gap_between_levels_at_gamma_ev": 4.422, "failures": [], "structure_from_the_learned_potential": {"cubic_cell_side_angstrom": 10.957, "positions_angstrom": {"La": [[0.056, 5.007, 0.496], [7.869, 4.091, 6.093], [9.441, 10.427, 9.404], [4.092, 1.714, 0.424], [5.805, 0.025, 3.437], [2.399, 6.457, 3.669], [2.074, 10.439, 8.625], [3.327, 6.434, 9.953], [7.815, 8.728, 6.468], [1.0, 10.247, 3.779], [6.047, 1.075, 7.744], [6.477, 6.781, 3.788], [7.369, 7.122, 10.537], [10.868, 1.814, 6.341]], "O": [[4.189, 1.742, 3.852], [2.17, 1.342, 10.237], [8.061, 10.343, 2.982], [4.268, 7.02, 5.327], [0.548, 10.239, 0.005], [3.46, 10.11, 4.512], [6.421, 2.082, 5.356], [3.166, 4.095, 4.373], [5.705, 5.748, 8.738], [5.984, 3.123, 0.728], [4.431, 3.121, 9.194], [3.986, 2.198, 6.452], [4.875, 10.528, 1.385], [1.982, 4.266, 10.153], [4.369, 10.65, 6.782], [8.434, 9.337, 0.282], [1.719, 0.13, 6.411], [10.588, 8.662, 2.012], [10.494, 0.691, 2.241], [8.879, 2.403, 7.484], [1.863, 3.246, 7.599], [2.742, 8.876, 10.496], [4.595, 10.906, 9.633], [0.214, 1.117, 8.603], [5.902, 4.22, 3.5], [1.694, 1.635, 4.55], [7.628, 1.777, 2.36], [5.28, 8.067, 10.471], [10.946, 5.997, 3.279], [1.586, 6.764, 0.674], [7.781, 10.629, 7.772], [10.742, 4.236, 6.104], [9.779, 6.56, 10.267], [5.077, 5.366, 0.174], [2.243, 8.778, 2.343], [9.892, 0.147, 4.83], [8.632, 5.17, 8.094], [0.134, 9.105, 7.975], [8.768, 5.42, 4.362], [1.551, 6.178, 5.797], [0.66, 6.416, 8.177], [8.699, 8.103, 4.16], [5.343, 8.151, 7.365], [5.183, 4.359, 6.364], [0.57, 8.268, 4.901], [9.81, 7.148, 6.45], [7.756, 4.488, 10.508], [9.136, 4.037, 1.871], [9.364, 2.693, 4.329], [8.464, 1.975, 10.426], [3.288, 5.474, 7.69], [8.455, 8.02, 8.596], [0.779, 3.659, 2.874], [5.945, 9.073, 4.87], [4.483, 6.259, 2.527], [6.827, 6.379, 6.1], [0.156, 2.525, 0.236], [2.209, 1.154, 1.955], [2.598, 8.524, 6.971], [7.636, 7.425, 1.874], [10.535, 3.876, 9.163], [3.414, 3.627, 1.764], [6.816, 3.23, 8.45]], "Ti": [[1.107, 4.987, 7.031], [9.141, 0.962, 3.38], [7.849, 2.886, 0.959], [8.757, 8.907, 2.007], [3.184, 0.699, 5.547], [5.001, 3.154, 4.815], [8.755, 3.335, 9.031], [0.899, 7.917, 6.775], [1.24, 8.553, 0.935], [10.0, 6.994, 4.591], [9.67, 6.61, 8.443], [5.178, 6.322, 6.896], [0.836, 0.972, 0.796], [4.889, 4.612, 1.879], [4.45, 9.559, 10.84], [2.344, 2.841, 3.314], [6.022, 4.257, 9.77], [3.748, 3.687, 7.598], [1.103, 2.786, 9.493], [9.989, 4.232, 3.473], [4.329, 8.91, 5.963]]}}, "structure_relaxed_by_dft": {"cubic_cell_side_angstrom": 10.94, "positions_angstrom": {"La": [[0.077, 4.985, 0.527], [7.842, 4.08, 6.085], [9.421, 10.397, 9.383], [4.093, 1.699, 0.438], [5.798, 0.035, 3.449], [2.381, 6.462, 3.644], [2.086, 10.435, 8.606], [3.317, 6.419, 9.936], [7.816, 8.711, 6.463], [1.001, 10.24, 3.765], [6.029, 1.081, 7.737], [6.451, 6.785, 3.791], [7.365, 7.088, 10.52], [10.838, 1.801, 6.315]], "O": [[4.171, 1.738, 3.83], [2.171, 1.363, 10.222], [8.042, 10.314, 2.958], [4.259, 7.033, 5.314], [0.555, 10.227, 10.935], [3.452, 10.071, 4.521], [6.391, 2.049, 5.337], [3.163, 4.083, 4.364], [5.683, 5.73, 8.735], [5.967, 3.123, 0.712], [4.422, 3.114, 9.179], [3.966, 2.207, 6.432], [4.856, 10.515, 1.39], [1.982, 4.281, 10.119], [4.345, 10.653, 6.779], [8.43, 9.313, 0.281], [1.691, 0.12, 6.38], [10.588, 8.649, 2.011], [10.472, 0.699, 2.236], [8.862, 2.402, 7.477], [1.856, 3.245, 7.576], [2.733, 8.836, 10.447], [4.581, 10.886, 9.629], [0.224, 1.136, 8.593], [5.906, 4.23, 3.504], [1.683, 1.626, 4.53], [7.597, 1.76, 2.354], [5.286, 8.058, 10.46], [10.93, 5.982, 3.272], [1.613, 6.736, 0.734], [7.756, 10.609, 7.757], [10.711, 4.223, 6.064], [9.79, 6.547, 10.267], [5.101, 5.39, 0.191], [2.258, 8.793, 2.311], [9.868, 0.119, 4.815], [8.61, 5.165, 8.102], [0.125, 9.098, 7.95], [8.752, 5.415, 4.347], [1.543, 6.155, 5.788], [0.68, 6.428, 8.172], [8.687, 8.1, 4.156], [5.33, 8.138, 7.362], [5.178, 4.353, 6.341], [0.593, 8.252, 4.891], [9.807, 7.113, 6.438], [7.753, 4.47, 10.508], [9.126, 4.011, 1.876], [9.34, 2.671, 4.315], [8.451, 1.958, 10.412], [3.292, 5.482, 7.677], [8.464, 8.006, 8.595], [0.78, 3.661, 2.855], [5.952, 9.082, 4.877], [4.457, 6.256, 2.537], [6.819, 6.369, 6.1], [0.145, 2.528, 0.217], [2.204, 1.161, 1.951], [2.605, 8.51, 6.989], [7.633, 7.389, 1.872], [10.525, 3.894, 9.137], [3.409, 3.634, 1.746], [6.81, 3.242, 8.439]], "Ti": [[1.081, 4.972, 7.021], [9.116, 0.951, 3.377], [7.843, 2.876, 0.962], [8.745, 8.878, 2.005], [3.175, 0.694, 5.547], [4.988, 3.154, 4.798], [8.748, 3.337, 9.024], [0.912, 7.908, 6.769], [1.245, 8.531, 0.923], [9.986, 6.986, 4.582], [9.672, 6.595, 8.447], [5.17, 6.326, 6.901], [0.832, 0.977, 0.79], [4.888, 4.619, 1.88], [4.437, 9.534, 10.831], [2.34, 2.834, 3.295], [6.005, 4.235, 9.777], [3.748, 3.694, 7.583], [1.103, 2.784, 9.462], [9.968, 4.22, 3.489], [4.322, 8.892, 5.939]]}}, "run_times": ["melt and quench on the learned potential PET-MAD-S 1.6 (with VASP's single points, to correct its pressure), 6 runs (98 to 103 atoms): 8,671 to 10,478 s each on 4 vCPUs (AMD EPYC).", "r²SCAN+rVV10 relaxation in VASP, 6 runs (98 to 103 atoms): 688 to 1,503 s each on 16 vCPUs (AMD EPYC, Intel Xeon).", "r²SCAN response to a field in VASP, 4 runs (98 to 103 atoms): 2,038 to 6,709 s each on 16 vCPUs (AMD EPYC).", "r²SCAN+rVV10 force constants in VASP, 4 runs (98 to 103 atoms): 1,049 to 1,714 s each on 16 vCPUs (AMD EPYC).", "r²SCAN+rVV10 elastic constants in VASP, 6 runs (98 to 103 atoms): 1,555 to 5,284 s each on 16 vCPUs (AMD EPYC, Intel Xeon).", "HSE06 levels in VASP, 4 runs (98 to 103 atoms): 459 to 934 s each on 16 vCPUs (AMD EPYC).", "r²SCAN optical spectrum in VASP, 4 runs (98 to 103 atoms): 831 to 1,784 s each on 16 vCPUs (AMD EPYC, Intel Xeon)."]}